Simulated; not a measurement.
{"material": "amorphous La₀.₆Sc₀.₄O₁.₅ on SiGe", "family": "amorphous insulators on silicon, germanium and other cubic channels", "design": {"channel": "SiGe", "host": "La", "guest": "Sc", "share": 0.4, "nitrogen": 0}, "what": "one periodic stack of amorphous La₀.₆Sc₀.₄O₁.₅ and SiGe(001), with two interfaces", "formula": "La26Sc18Ge44O82Si44", "method": "A stack is periodic, with two abrupt interfaces on SiGe(001), and has no native oxide, interlayer, hydrogen or fixed charge. The insulator has just enough extra anions to take the electrons of the faces' cut bonds. The channel is an unstrained, ordered cell of eight atoms, and not a random alloy. The insulator was melted and quenched between the faces by the learned potential PET-MAD, with every mass set to 25 u, under restraints that keep the channel whole, its back bonds free of anions, the anions apart and the film unpolarised. Then r²SCAN relaxed it for up to about eight steps at one k-point, with the channel's inner planes held, and lined up the two sides by the potentials at their atoms. The insulator's edges are medians over 6 cells of the glass alone, which PET-MAD quenched and r²SCAN relaxed. They are from PBE0 with 1/ε∞ of exact exchange, in one snapshot of PET-MAD's zero-point and 300 K vibrations. The channel's edges are HSE06's at r²SCAN's lattice, with the valence edge raised as spin–orbit coupling raises r²SCAN's. The code is our DFT code, but for the channel's lattice and spin–orbit shift and the glass's ε∞, which are VASP's.", "check_against_measurements": {"summary": "This method failed its check, against internal photoemission from one group on 12 channels and photoemission from seven groups on silicon. Between channels, a change in the insulator's conduction edge over the channel's valence edge was 0.68 eV off (root mean square), where 0.5 was allowed and predicting no change gives 0.70. A change of insulator was 0.69 eV off for electrons, against 0.64, and 0.87 for holes, against 0.92. Without silica, both were about twice as far off as predicting no change. Against internal photoemission, the conduction edges of insulators other than silica lay 0.5 eV too low on silicon, on average, and 0.5 eV too high on germanium. Barriers for holes were 0.7 eV too high on average, and Al₂O₃'s and HfO₂'s on silicon 0.9 to 2.3 eV too high. Nine of the alloy channels weren't compared, SiGe among them. The channel's gap, which the barrier for electrons subtracts, is unchecked, as are the density, the permittivity and the bonds.", "properties": {}}, "caveats": ["The potential feels no long-range field, and it sets where the ions near the interface end up, and so the interface's dipole. Melting eight pairs again in r²SCAN moved their mean barriers by up to 0.7 eV, and the standard errors leave that out.", "A stack has a gap if r²SCAN gives it over 0.3 eV at its one k-point. The others are averaged in, and the mean is unsound if they are the majority.", "By our own rule, a cell is partly crystallised if its cations' strongest Bragg peak is over half a perfect crystal's. Glassy ones have 0.15 to 0.4 of it, and some lie between.", "The hybrid's gaps of these glasses can miss those of real films by about 2 eV either way. Silica's is 9.9 eV against a measured 8.9 (Afanas'ev and Stesmans, 2000)."], "this_stack": {"electron_barrier_ev": 1.917, "hole_barrier_ev": 2.574, "r2scan_gap_at_one_k_point_ev": 0.895}, "mean_of_all_stacks": {"electron_barrier_ev": 2.209, "hole_barrier_ev": 2.282, "percent_with_a_gap": 70.0}, "partly_crystallised": false, "strongest_bragg_peak_of_the_cations": 0.256, "mean_atom_of_the_channel_faces": {"bonds_to_insulator_anions": 2.062, "bonds_to_insulator_cations": 0.0, "bonds_along_the_face": 0.0, "share_with_under_four_bonds": 0.0}, "largest_force_left_ev_angstrom": 0.083, "quench_ps": 13.8, "structure_from_learned_potential": {"lattice_angstrom": [[11.106, 0.0, 0.0], [0.0, 11.106, 0.0], [0.0, 0.0, 31.878]], "sites_fractional": [["Si", 0.0608, 0.9871, 0.4622], ["Ge", 0.2367, 0.2279, 0.4377], ["Si", 0.9918, 0.4765, 0.4412], ["Ge", 0.2772, 0.7618, 0.4418], ["Si", 0.4996, 0.9679, 0.4391], ["Ge", 0.779, 0.2754, 0.4344], ["Si", 0.5387, 0.5319, 0.4346], ["Ge", 0.7455, 0.751, 0.4275], ["Si", 0.1143, 0.3634, 0.3934], ["Ge", 0.3961, 0.1226, 0.3975], ["Si", 0.1223, 0.8809, 0.3997], ["Ge", 0.3842, 0.6232, 0.3933], ["Si", 0.6324, 0.3844, 0.3927], ["Ge", 0.8937, 0.1094, 0.3953], ["Si", 0.6177, 0.876, 0.3864], ["Ge", 0.8928, 0.6198, 0.3942], ["Si", 0.9969, 0.244, 0.3481], ["Ge", 0.2501, 0.0039, 0.3526], ["Si", 0.009, 0.754, 0.3514], ["Ge", 0.2447, 0.4969, 0.3514], ["Si", 0.5085, 0.2538, 0.3507], ["Ge", 0.7495, 0.008, 0.3483], ["Si", 0.4988, 0.7471, 0.3465], ["Ge", 0.7548, 0.5062, 0.3484], ["Si", 0.1223, 0.125, 0.3048], ["Ge", 0.3778, 0.375, 0.3048], ["Si", 0.1223, 0.625, 0.3048], ["Ge", 0.3778, 0.875, 0.3048], ["Si", 0.6223, 0.125, 0.3048], ["Ge", 0.8778, 0.375, 0.3048], ["Si", 0.6223, 0.625, 0.3048], ["Ge", 0.8778, 0.875, 0.3048], ["Si", 0.0027, 0.0, 0.2613], ["Ge", 0.2472, 0.25, 0.2613], ["Si", 0.0027, 0.5, 0.2613], ["Ge", 0.2472, 0.75, 0.2613], ["Si", 0.5027, 0.0, 0.2613], ["Ge", 0.7472, 0.25, 0.2613], ["Si", 0.5027, 0.5, 0.2613], ["Ge", 0.7472, 0.75, 0.2613], ["Si", 0.1223, 0.375, 0.2177], ["Ge", 0.3778, 0.125, 0.2177], ["Si", 0.1223, 0.875, 0.2177], ["Ge", 0.3778, 0.625, 0.2177], ["Si", 0.6223, 0.375, 0.2177], ["Ge", 0.8778, 0.125, 0.2177], ["Si", 0.6223, 0.875, 0.2177], ["Ge", 0.8778, 0.625, 0.2177], ["Si", 0.0027, 0.25, 0.1742], ["Ge", 0.2472, 0.0, 0.1742], ["Si", 0.0027, 0.75, 0.1742], ["Ge", 0.2472, 0.5, 0.1742], ["Si", 0.5027, 0.25, 0.1742], ["Ge", 0.7472, 0.0, 0.1742], ["Si", 0.5027, 0.75, 0.1742], ["Ge", 0.7472, 0.5, 0.1742], ["Si", 0.1223, 0.125, 0.1306], ["Ge", 0.3778, 0.375, 0.1306], ["Si", 0.1223, 0.625, 0.1306], ["Ge", 0.3778, 0.875, 0.1306], ["Si", 0.6223, 0.125, 0.1306], ["Ge", 0.8778, 0.375, 0.1306], ["Si", 0.6223, 0.625, 0.1306], ["Ge", 0.8778, 0.875, 0.1306], ["Si", 0.0049, 0.9977, 0.0875], ["Ge", 0.2453, 0.2502, 0.0861], ["Si", 0.0014, 0.5014, 0.0847], ["Ge", 0.2469, 0.7496, 0.0852], ["Si", 0.506, 0.9976, 0.0856], ["Ge", 0.7483, 0.2482, 0.0846], ["Si", 0.5046, 0.4998, 0.0869], ["Ge", 0.7492, 0.7478, 0.0863], ["Si", 0.1168, 0.3723, 0.0402], ["Ge", 0.3821, 0.1264, 0.0434], ["Si", 0.1139, 0.8704, 0.0415], ["Ge", 0.3879, 0.6302, 0.0426], ["Si", 0.6199, 0.3752, 0.0414], ["Ge", 0.8871, 0.1219, 0.0429], ["Si", 0.6277, 0.8717, 0.0411], ["Ge", 0.8782, 0.6281, 0.04], ["Si", 0.0221, 0.22, 0.9958], ["Ge", 0.2359, 0.0109, 0.0022], ["Si", 0.9753, 0.7715, 0.9936], ["Ge", 0.2658, 0.4911, 0.0015], ["Si", 0.4765, 0.273, 0.999], ["Ge", 0.7713, 0.9862, 0.9983], ["Si", 0.5314, 0.7292, 0.9964], ["Ge", 0.738, 0.5087, 0.9966], ["O", 0.2799, 0.9607, 0.9514], ["O", 0.6288, 0.6446, 0.4501], ["La", 0.0143, 0.4725, 0.9262], ["O", 0.3298, 0.6607, 0.7849], ["Sc", 0.7719, 0.8093, 0.6695], ["O", 0.7142, 0.1982, 0.5764], ["O", 0.2709, 0.7076, 0.4961], ["La", 0.4446, 0.8212, 0.6367], ["O", 0.777, 0.4303, 0.7514], ["O", 0.7258, 0.2244, 0.4851], ["Sc", 0.7759, 0.0309, 0.4807], ["O", 0.7882, 0.9825, 0.5387], ["O", 0.81, 0.4427, 0.5937], ["La", 0.4431, 0.4862, 0.804], ["Sc", 0.7752, 0.3296, 0.5411], ["La", 0.514, 0.0228, 0.9228], ["O", 0.4228, 0.4746, 0.7267], ["O", 0.8125, 0.9212, 0.7958], ["O", 0.4982, 0.2821, 0.7762], ["La", 0.2581, 0.6344, 0.7162], ["O", 0.1773, 0.0855, 0.4658], ["La", 0.3555, 0.1433, 0.8079], ["O", 0.8, 0.4511, 0.9511], ["O", 0.593, 0.766, 0.6899], ["O", 0.5082, 0.2216, 0.9532], ["O", 0.0303, 0.5018, 0.6677], ["O", 0.0393, 0.979, 0.7577], ["La", 0.6255, 0.3132, 0.6302], ["O", 0.0817, 0.8862, 0.4983], ["O", 0.2793, 0.8509, 0.6952], ["O", 0.8835, 0.3869, 0.4583], ["O", 0.8197, 0.6685, 0.6302], ["O", 0.4988, 0.4932, 0.8746], ["O", 0.0648, 0.5322, 0.4801], ["La", 0.8934, 0.7885, 0.5384], ["O", 0.1583, 0.3158, 0.9011], ["O", 0.1076, 0.0486, 0.6727], ["O", 0.3176, 0.6405, 0.6462], ["O", 0.9521, 0.7332, 0.817], ["O", 0.2659, 0.9266, 0.6068], ["Sc", 0.173, 0.5791, 0.5281], ["O", 0.8771, 0.8717, 0.9755], ["La", 0.973, 0.3867, 0.7243], ["La", 0.5843, 0.0232, 0.5634], ["O", 0.394, 0.8774, 0.4583], ["O", 0.1314, 0.1261, 0.9819], ["O", 0.3721, 0.3728, 0.9864], ["La", 0.6292, 0.5792, 0.7184], ["O", 0.4925, 0.0534, 0.6352], ["Sc", 0.4317, 0.8134, 0.8058], ["O", 0.9404, 0.2694, 0.5456], ["La", 0.8737, 0.538, 0.8225], ["O", 0.5576, 0.9552, 0.7979], ["La", 0.2558, 0.7588, 0.9254], ["La", 0.1365, 0.0911, 0.8979], ["O", 0.7116, 0.6769, 0.5431], ["La", 0.7998, 0.2167, 0.8985], ["Sc", 0.0796, 0.2067, 0.5153], ["Sc", 0.9445, 0.0514, 0.7025], ["O", 0.9299, 0.0443, 0.8738], ["O", 0.7159, 0.0588, 0.9539], ["La", 0.2673, 0.9506, 0.535], ["O", 0.0947, 0.5528, 0.8638], ["La", 0.9095, 0.0913, 0.5917], ["O", 0.1389, 0.1212, 0.5632], ["Sc", 0.4275, 0.2919, 0.714], ["O", 0.3088, 0.4907, 0.5592], ["La", 0.1055, 0.8387, 0.643], ["Sc", 0.4062, 0.5146, 0.6168], ["Sc", 0.9457, 0.8109, 0.7556], ["Sc", 0.6595, 0.0574, 0.6678], ["La", 0.5108, 0.6879, 0.5214], ["O", 0.2992, 0.9369, 0.7875], ["O", 0.6757, 0.8748, 0.8827], ["O", 0.9238, 0.3729, 0.8665], ["Sc", 0.692, 0.0016, 0.8375], ["O", 0.345, 0.1308, 0.8818], ["O", 0.3994, 0.1374, 0.5555], ["O", 0.5807, 0.4175, 0.5649], ["O", 0.5751, 0.7014, 0.785], ["Sc", 0.6812, 0.5818, 0.5961], ["O", 0.918, 0.1881, 0.7461], ["La", 0.3633, 0.3475, 0.9048], ["O", 0.7248, 0.9752, 0.7158], ["O", 0.3112, 0.1535, 0.7281], ["O", 0.4787, 0.4861, 0.4778], ["O", 0.4007, 0.3302, 0.6425], ["O", 0.2296, 0.3005, 0.4887], ["O", 0.9603, 0.0805, 0.4824], ["O", 0.9601, 0.2546, 0.9521], ["O", 0.5908, 0.2232, 0.6967], ["O", 0.0445, 0.4439, 0.785], ["O", 0.1103, 0.1718, 0.8257], ["O", 0.9374, 0.8704, 0.6877], ["Sc", 0.9486, 0.545, 0.6162], ["O", 0.5078, 0.652, 0.5927], ["La", 0.2974, 0.134, 0.6252], ["O", 0.0964, 0.7171, 0.7481], ["La", 0.9006, 0.8266, 0.8848], ["O", 0.614, 0.1267, 0.8751], ["O", 0.4551, 0.8654, 0.5538], ["O", 0.8284, 0.1394, 0.659], ["O", 0.7905, 0.1628, 0.8208], ["O", 0.2992, 0.3583, 0.8298], ["La", 0.7046, 0.2299, 0.7606], ["La", 0.1568, 0.7182, 0.8224], ["La", 0.5973, 0.6737, 0.8951], ["O", 0.6272, 0.6271, 0.9777], ["O", 0.7978, 0.6395, 0.8798], ["O", 0.3934, 0.7689, 0.8654], ["O", 0.0328, 0.71, 0.9523], ["O", 0.9827, 0.8988, 0.5909], ["O", 0.0494, 0.6283, 0.5701], ["O", 0.8065, 0.8465, 0.4673], ["La", 0.4207, 0.3342, 0.5261], ["O", 0.7939, 0.7237, 0.7339], ["O", 0.5956, 0.5059, 0.6502], ["Sc", 0.9553, 0.0878, 0.8047], ["O", 0.5858, 0.0093, 0.4774], ["Sc", 0.1137, 0.3598, 0.8387], ["Sc", 0.2191, 0.9858, 0.7315], ["Sc", 0.6744, 0.8496, 0.7595], ["O", 0.4753, 0.7856, 0.9538], ["O", 0.2364, 0.5403, 0.9495], ["O", 0.1238, 0.8571, 0.8816], ["O", 0.6987, 0.9252, 0.6262]]}, "structure_after_r2scan": {"lattice_angstrom": [[11.106, 0.0, 0.0], [0.0, 11.106, 0.0], [0.0, 0.0, 31.878]], "sites_fractional": [["Si", 0.0638, 0.979, 0.462], ["Ge", 0.2342, 0.2235, 0.4376], ["Si", 0.9919, 0.4734, 0.4396], ["Ge", 0.2812, 0.7604, 0.4409], ["Si", 0.4999, 0.9668, 0.4382], ["Ge", 0.7843, 0.2708, 0.4329], ["Si", 0.5402, 0.526, 0.4347], ["Ge", 0.7426, 0.7461, 0.428], ["Si", 0.1146, 0.3596, 0.3928], ["Ge", 0.396, 0.1229, 0.3978], ["Si", 0.1247, 0.8754, 0.3999], ["Ge", 0.3861, 0.6194, 0.3933], ["Si", 0.6351, 0.3799, 0.3928], ["Ge", 0.8957, 0.1071, 0.394], ["Si", 0.6184, 0.8718, 0.3863], ["Ge", 0.8913, 0.619, 0.3943], ["Si", 0.9952, 0.2432, 0.3474], ["Ge", 0.2494, 0.0024, 0.3528], ["Si", 0.0077, 0.753, 0.3511], ["Ge", 0.2451, 0.4953, 0.3511], ["Si", 0.5076, 0.2533, 0.3503], ["Ge", 0.7482, 0.0061, 0.3481], ["Si", 0.4976, 0.7453, 0.3463], ["Ge", 0.7544, 0.5048, 0.3482], ["Si", 0.1223, 0.125, 0.3048], ["Ge", 0.3778, 0.375, 0.3048], ["Si", 0.1223, 0.625, 0.3048], ["Ge", 0.3778, 0.875, 0.3048], ["Si", 0.6223, 0.125, 0.3048], ["Ge", 0.8778, 0.375, 0.3048], ["Si", 0.6223, 0.625, 0.3048], ["Ge", 0.8778, 0.875, 0.3048], ["Si", 0.0027, 0.0, 0.2613], ["Ge", 0.2472, 0.25, 0.2613], ["Si", 0.0027, 0.5, 0.2613], ["Ge", 0.2472, 0.75, 0.2613], ["Si", 0.5027, 0.0, 0.2613], ["Ge", 0.7472, 0.25, 0.2613], ["Si", 0.5027, 0.5, 0.2613], ["Ge", 0.7472, 0.75, 0.2613], ["Si", 0.1223, 0.375, 0.2177], ["Ge", 0.3778, 0.125, 0.2177], ["Si", 0.1223, 0.875, 0.2177], ["Ge", 0.3778, 0.625, 0.2177], ["Si", 0.6223, 0.375, 0.2177], ["Ge", 0.8778, 0.125, 0.2177], ["Si", 0.6223, 0.875, 0.2177], ["Ge", 0.8778, 0.625, 0.2177], ["Si", 0.0027, 0.25, 0.1742], ["Ge", 0.2472, 0.0, 0.1742], ["Si", 0.0027, 0.75, 0.1742], ["Ge", 0.2472, 0.5, 0.1742], ["Si", 0.5027, 0.25, 0.1742], ["Ge", 0.7472, 0.0, 0.1742], ["Si", 0.5027, 0.75, 0.1742], ["Ge", 0.7472, 0.5, 0.1742], ["Si", 0.1223, 0.125, 0.1306], ["Ge", 0.3778, 0.375, 0.1306], ["Si", 0.1223, 0.625, 0.1306], ["Ge", 0.3778, 0.875, 0.1306], ["Si", 0.6223, 0.125, 0.1306], ["Ge", 0.8778, 0.375, 0.1306], ["Si", 0.6223, 0.625, 0.1306], ["Ge", 0.8778, 0.875, 0.1306], ["Si", 0.0027, 0.9991, 0.0876], ["Ge", 0.2448, 0.2505, 0.0863], ["Si", 0.001, 0.501, 0.085], ["Ge", 0.2468, 0.7496, 0.0857], ["Si", 0.5046, 0.998, 0.0859], ["Ge", 0.7473, 0.2489, 0.0852], ["Si", 0.5036, 0.4998, 0.0869], ["Ge", 0.748, 0.7486, 0.0868], ["Si", 0.1154, 0.3712, 0.04], ["Ge", 0.3802, 0.1259, 0.0435], ["Si", 0.1127, 0.8698, 0.0422], ["Ge", 0.3854, 0.6295, 0.0425], ["Si", 0.6189, 0.3744, 0.0414], ["Ge", 0.883, 0.1224, 0.0429], ["Si", 0.6251, 0.8711, 0.0413], ["Ge", 0.8765, 0.6278, 0.0409], ["Si", 0.0196, 0.2186, 0.996], ["Ge", 0.2333, 0.0101, 0.003], ["Si", 0.9736, 0.7702, 0.9949], ["Ge", 0.2649, 0.4891, 0.0017], ["Si", 0.4745, 0.2722, 0.9994], ["Ge", 0.769, 0.9838, 0.9987], ["Si", 0.5288, 0.7276, 0.9968], ["Ge", 0.7365, 0.5093, 0.9975], ["O", 0.2775, 0.9582, 0.9527], ["O", 0.6273, 0.6402, 0.4507], ["La", 0.0138, 0.4701, 0.9258], ["O", 0.3229, 0.6589, 0.7835], ["Sc", 0.7739, 0.8061, 0.6675], ["O", 0.7074, 0.2017, 0.5739], ["O", 0.2747, 0.7033, 0.4946], ["La", 0.4335, 0.8171, 0.6397], ["O", 0.7693, 0.4339, 0.7536], ["O", 0.7332, 0.2189, 0.4835], ["Sc", 0.7759, 0.0258, 0.4806], ["O", 0.7875, 0.9799, 0.5384], ["O", 0.8051, 0.4428, 0.5897], ["La", 0.4324, 0.4808, 0.8029], ["Sc", 0.7856, 0.3227, 0.5385], ["La", 0.5103, 0.0178, 0.9229], ["O", 0.4112, 0.4706, 0.7264], ["O", 0.8047, 0.9202, 0.7963], ["O", 0.4936, 0.278, 0.7751], ["La", 0.2437, 0.6218, 0.7156], ["O", 0.1795, 0.0795, 0.4656], ["La", 0.3592, 0.1349, 0.8076], ["O", 0.8008, 0.4535, 0.9523], ["O", 0.5958, 0.7841, 0.6909], ["O", 0.5069, 0.2183, 0.9541], ["O", 0.027, 0.4979, 0.6665], ["O", 0.0318, 0.9793, 0.7578], ["La", 0.6271, 0.3147, 0.6302], ["O", 0.084, 0.8778, 0.4979], ["O", 0.2718, 0.8476, 0.6954], ["O", 0.8846, 0.3845, 0.4576], ["O", 0.8244, 0.6695, 0.6276], ["O", 0.4913, 0.4911, 0.8735], ["O", 0.0633, 0.5318, 0.4784], ["La", 0.8895, 0.7831, 0.5393], ["O", 0.1568, 0.3153, 0.9007], ["O", 0.0996, 0.0474, 0.6723], ["O", 0.3096, 0.6338, 0.6468], ["O", 0.9479, 0.7381, 0.8179], ["O", 0.2625, 0.9217, 0.6072], ["Sc", 0.1702, 0.5798, 0.5265], ["O", 0.8753, 0.8698, 0.9768], ["La", 0.9626, 0.3875, 0.7244], ["La", 0.5837, 0.0163, 0.5646], ["O", 0.3926, 0.8787, 0.4572], ["O", 0.1276, 0.1235, 0.9826], ["O", 0.3713, 0.372, 0.986], ["La", 0.6267, 0.5834, 0.7213], ["O", 0.4911, 0.042, 0.6358], ["Sc", 0.4251, 0.8107, 0.8045], ["O", 0.9437, 0.2604, 0.5467], ["La", 0.8768, 0.5377, 0.8233], ["O", 0.5481, 0.9593, 0.7964], ["La", 0.2508, 0.7573, 0.9257], ["La", 0.1328, 0.0875, 0.8977], ["O", 0.705, 0.6757, 0.5442], ["La", 0.7972, 0.2113, 0.8981], ["Sc", 0.0808, 0.1971, 0.5152], ["Sc", 0.9361, 0.0537, 0.703], ["O", 0.9216, 0.042, 0.8748], ["O", 0.714, 0.0536, 0.9538], ["La", 0.2683, 0.9479, 0.5352], ["O", 0.0864, 0.5557, 0.8631], ["La", 0.9028, 0.0838, 0.5938], ["O", 0.1439, 0.1182, 0.5636], ["Sc", 0.4221, 0.2887, 0.7127], ["O", 0.304, 0.4947, 0.558], ["La", 0.1009, 0.8361, 0.6442], ["Sc", 0.4015, 0.5089, 0.6155], ["Sc", 0.9383, 0.8125, 0.7565], ["Sc", 0.6563, 0.0563, 0.6689], ["La", 0.5033, 0.6756, 0.524], ["O", 0.2909, 0.9336, 0.7873], ["O", 0.6634, 0.8745, 0.8827], ["O", 0.9214, 0.3695, 0.8663], ["Sc", 0.6826, 0.9996, 0.8371], ["O", 0.3407, 0.125, 0.8817], ["O", 0.4015, 0.1334, 0.5558], ["O", 0.5516, 0.4301, 0.5715], ["O", 0.5686, 0.7065, 0.7831], ["Sc", 0.6782, 0.5825, 0.5976], ["O", 0.9147, 0.1894, 0.7472], ["La", 0.3628, 0.3411, 0.904], ["O", 0.7285, 0.9948, 0.7194], ["O", 0.3075, 0.1473, 0.7264], ["O", 0.4828, 0.4761, 0.4779], ["O", 0.3966, 0.3272, 0.6432], ["O", 0.226, 0.2966, 0.4884], ["O", 0.9617, 0.0713, 0.4816], ["O", 0.9581, 0.2522, 0.9521], ["O", 0.5857, 0.2209, 0.6955], ["O", 0.0459, 0.4385, 0.784], ["O", 0.102, 0.168, 0.8268], ["O", 0.931, 0.8727, 0.688], ["Sc", 0.9473, 0.5401, 0.614], ["O", 0.5055, 0.6538, 0.5971], ["La", 0.2939, 0.1279, 0.6263], ["O", 0.0868, 0.7165, 0.7477], ["La", 0.8941, 0.8257, 0.8852], ["O", 0.6056, 0.1255, 0.8747], ["O", 0.4535, 0.8601, 0.5527], ["O", 0.8226, 0.1494, 0.6593], ["O", 0.7828, 0.16, 0.8211], ["O", 0.2957, 0.3503, 0.8294], ["La", 0.6984, 0.2253, 0.7599], ["La", 0.1532, 0.724, 0.8217], ["La", 0.5893, 0.6716, 0.8943], ["O", 0.6256, 0.6267, 0.9783], ["O", 0.7888, 0.64, 0.8789], ["O", 0.3859, 0.7671, 0.8645], ["O", 0.031, 0.7082, 0.9537], ["O", 0.9821, 0.8942, 0.5905], ["O", 0.0446, 0.6257, 0.5683], ["O", 0.8037, 0.8412, 0.4677], ["La", 0.4153, 0.3304, 0.5275], ["O", 0.7888, 0.727, 0.7332], ["O", 0.6121, 0.5065, 0.6543], ["Sc", 0.9477, 0.087, 0.8046], ["O", 0.5861, 0.0087, 0.4764], ["Sc", 0.1107, 0.3523, 0.838], ["Sc", 0.2114, 0.9839, 0.7314], ["Sc", 0.667, 0.8565, 0.7572], ["O", 0.4709, 0.7822, 0.9541], ["O", 0.2333, 0.5401, 0.9502], ["O", 0.1185, 0.8589, 0.8829], ["O", 0.7172, 0.9357, 0.6262]]}, "definitions": "The barrier for holes is the channel's valence edge less the insulator's, and that for electrons is the insulator's conduction edge less the channel's. By our own rule, the glass's valence edge passes over one filled level for every 20 anions, which in oxides usually puts it 0.2 to 0.7 eV under the highest, and with nitrogen can put it further. Its conduction edge passes over up to as many empty levels that are spread over fewer than ten atoms.", "run_times": ["r²SCAN and HSE06 on the channel's crystal in our DFT code (8 atoms): 40 s on 16 vCPUs (AMD EPYC).", "melt, quench and vibrations of the glass with PET-MAD, 6 runs (100 atoms): 939 to 1,345 s each on 4 vCPUs (Intel Xeon).", "r²SCAN relaxation of the glass in our DFT code, 6 runs (100 atoms): 107 to 653 s each on 16 vCPUs (AMD EPYC, Intel Xeon).", "levels of the glass in our DFT code, once with HSE06 and twice with dielectric-dependent PBE0, 6 runs (100 atoms): 253 to 316 s each on 16 vCPUs (AMD EPYC).", "melt and quench of the insulator on the channel with PET-MAD, 10 runs (214 atoms): 508 to 1,032 s each on 16 vCPUs (AMD EPYC, Intel Xeon).", "r²SCAN relaxation of the stack in our DFT code, 10 runs (214 atoms): 209 to 1,281 s each on 16 vCPUs (AMD EPYC, Intel Xeon)."]}